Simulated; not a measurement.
{"formula": "LaRh2Sn", "space_group": "Pmmn", "property": "plasma frequency and Fermi velocity", "method": {"name": "r²SCAN", "program": "The DFT code and BoltzTraP2 26.3.1", "known_error": "In our tests on 28 metals, its plasma frequencies missed the measured ones by 13% in the median and were mostly too high, most of all in the magnets Fe and FeSn, at 1.7 and 2.6 times the measured."}, "notes": ["BoltzTraP2 interpolated the bands from 520 irreducible k-points. The sums over the Fermi surface are at 300 K, without spin–orbit coupling. The plasma frequency is Drude's, unscreened. All electrons are taken to have one mean free path λ, which isn't calculated. Correlations that make electrons heavier are left out."], "structure": {"origin_choice": 2, "cell": {"a": 4.534, "b": 6.851, "c": 5.578}, "sites": [["La", "2a", 0.25, 0.25, 0.1769], ["Rh", "4e", 0.25, 0.0461, 0.6502], ["Sn", "2b", 0.25, 0.75, 0.3259]], "relaxed_in": "r²SCAN", "starting_structure": "a calculated one from the Alexandria database"}, "values": {"plasma_frequency_eV": 3.42, "rms_fermi_velocity_1e5_m_per_s": 4.3, "resistivity_times_mean_free_path_1e-16_ohm_m2": 21.3, "lowest_plasma_frequency_eV": 1.4, "highest_plasma_frequency_eV": 4.71, "resistivity_times_mean_free_path_along_best_axis_1e-16_ohm_m2": 11.9, "resistivity_times_mean_free_path_along_worst_axis_1e-16_ohm_m2": 85.1}, "ground_state": {"method": "r²SCAN", "program": "dft", "energy_above_hull_meV_per_atom": 50, "magnetic_order": "none"}, "notes_on_the_results": {"notes": ["The plasma frequency is 4.71 eV along a, 3.31 along b and 1.40 along c, with a root mean square of 3.42. On their own k-mesh, these sums have 0.52 states per eV and atom at the Fermi level.", "The resistivity times λ is 11.9 × 10⁻¹⁶ Ω m² along a, 22.4 along b and 85.1 along c, with a harmonic mean of 21.3.", "The remaining notes are on the crystal's structure and ground state.", "Another structure of this formula, one from Alexandria in space group P6_3/mmc, lies 11 meV per atom below the crystal."]}, "run_times": {"this_property": ["r²SCAN single point with band energies (8 atoms, 240 k-points, bands at 84 k-points): 30 s on 4 vCPUs (Intel Xeon).", "r²SCAN single point with band energies, 4 runs (8 atoms, 240 k-points): from 12 s (bands at 210 k-points) to 34 s (bands at 320 k-points) on 16 vCPUs (Intel Xeon), summing to 92 s.", "BoltzTraP2, band interpolation and Boltzmann transport, 3 runs (8 atoms, 6 bands): from 3 s (84 irreducible k-points) to 4 s (520 irreducible k-points) on 4 vCPUs, summing to 11 s.", "Together these used 27 vCPU-minutes."]}}